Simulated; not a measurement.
{"formula": "HgMoCl6", "space_group": "P-1", "property": "effective masses", "method": {"name": "r²SCAN+U+rVV10 without spin–orbit coupling or phonons, as the bare bands' conductivity masses, averaged over each edge's carriers at 300 K", "program": "The DFT code and BoltzTraP2 26.3.1"}, "notes": ["A carrier's mass is the harmonic mean over directions.", "The distance to the next band is the least at one k-point, among the states within 0.1 eV of the edge.", "Spin–orbit coupling on its heavy atoms can change the masses markedly.", "The moments are held in their order, which a real crystal may have lost at 300 K. Another order, even of nearly the same energy, can halve or double a heavy mass.", "Values are capped at 50 mₑ. A heavier mass is only rough, and the interpolation's noise can make it far too light.", "These masses can depend strongly on the U, and with the same U two codes differed by a quarter in one of our tests. Real carriers in such a crystal may hop as small polarons, which are left out.", "The remaining notes are on the crystal's structure and ground state.", "r²SCAN+U+rVV10 can choose the wrong magnetic order, or give one to a crystal that really has none.", "With a U, an order of the d orbitals can distort a crystal far more than it really does."], "caution": "Some of these results are doubtful; see the notes after them.", "values": {"electron_mass_mₑ": 36, "electron_masses_by_direction_mₑ": {"at 19° from the normal to the bc plane": 16, "at 8° from b": "over 50", "at 7° from the normal to the ab plane": "over 50"}, "electron_density_of_states_mass_mₑ": 14, "effective_density_of_conduction_states_at_300_K_per_cm3": 1.3e+21, "distance_to_the_next_conduction_band_of_its_spin_eV": 1.07, "hole_mass_mₑ": 7.1, "hole_masses_by_direction_mₑ": {"at 3° from [110]": 3.5, "at 2° from [1−10]": 9.7, "at 3° from the normal to the ab plane": 26}, "hole_density_of_states_mass_mₑ": 7.9, "effective_density_of_valence_states_at_300_K_per_cm3": 5.5e+20, "distance_to_the_next_valence_band_of_its_spin_eV": 0.21}, "structure": {"cell": {"a": 6.144, "b": 6.25, "c": 6.418, "alpha": 97.17, "beta": 103.24, "gamma": 117.31}, "sites": [["Hg", "1a", 0, 0, 0], ["Mo", "1h", 0.5, 0.5, 0.5], ["Cl", "2i", 0.1055, 0.4451, 0.2682], ["Cl", "2i", 0.2776, 0.2636, 0.7164], ["Cl", "2i", 0.4218, 0.1137, 0.2576]], "relaxed_in": "r²SCAN+U+rVV10 (U = 2.7 eV on Mo)", "starting_structure": "a calculated one from the Alexandria database"}, "ground_state": {"method": "r²SCAN+U+rVV10", "program": "dft", "energy_above_hull_meV_per_atom": 33, "magnetic_order": "antiferromagnetic"}, "notes_on_the_results": {"notes": ["Electrons: 16.5 mₑ at 19° from the normal to the bc plane, 59 at 8° from b and 160 at 7° from the normal to the ab plane, with a harmonic mean of 35.9. Their density-of-states mass, with all bands and valleys, is 14.0 mₑ. At the edge's own wavevector, the next band of its spin lies 1.07 eV higher. Among the states within 0.1 eV of the edge, that vertical distance is no smaller.", "The magnetic cell is twice as large as the crystal's primitive cell. That folds the bands, so the next band can be the same one, brought from another wavevector.", "The remaining notes are on the crystal's structure and ground state.", "The crystal's relaxation began in space group C2/m with 8 atoms in the primitive cell, and didn't keep that symmetry.", "The gap in r²SCAN+U+rVV10 may be too narrow, but a U on Mo or W can also open a gap in a crystal that is really a metal."], "on_the_method": {"known_error": "We have no test on magnets or on bands as narrow as its electrons' and holes', whose masses depend strongly on the functional and the U, and whose real carriers often hop as small polarons."}}, "run_times": {"this_property": ["r²SCAN+U+rVV10 single point with band energies, 5 runs (16 atoms, 108 k-points, spin-polarised): from 25 s (bands at 1 k-point) to 2.8 min (bands at 320 k-points) on 16 vCPUs (Intel Xeon), summing to 7.6 min.", "BoltzTraP2, band interpolation and Boltzmann transport (16 atoms, 6 bands, 350 irreducible k-points): 5 s on 4 vCPUs (AMD EPYC).", "Together these used 2.0 vCPU-hours."]}}